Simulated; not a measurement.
{"formula": "Cs2As3", "space_group": "Fmmm", "property": "phonon spectrum", "method": {"name": "harmonic phonons by finite displacements in r²SCAN+rVV10", "program": "Our DFT code for the forces and phonopy 4.13 for the interpolation, with our own scripts for the force constants and sums", "known_error": "In our tests of r²SCAN, 11 of 136 crystals with a measured structure had an imaginary mode, and in 7 crystals whose lowest mode was at 20i to 73i cm⁻¹, VASP's lay within 9 cm⁻¹ of it."}, "notes": ["The force constants are from frozen waves at 5 distinct wavevectors, on a superlattice that is at least 14 Å across.", "The LO–TO splitting is from Born charges and ε∞ found by perturbation theory in our DFT code with r²SCAN.", "The zone's boundary is listed only where a wave doubles the cell.", "The dispersion's lines are in the reciprocal axes of the conventional cell, and run from Γ up to the wave that doubles the primitive cell. A point with * is interpolated, which is least sure for the lowest branches, and can make a real mode imaginary. At ζ = 0 the longitudinal modes have their shift for that direction.", "A negative frequency is an imaginary one.", "Wavevectors q are in the reciprocal axes of the conventional cell."], "caution": "Some of these results are doubtful; see the notes after them.", "structure": {"cell": {"a": 9.569, "b": 10.469, "c": 15.51}, "sites": [["Cs", "8f", 0.25, 0.25, 0.25], ["Cs", "8h", 0, 0.2275, 0], ["As", "8i", 0, 0, 0.3455], ["As", "16n", 0.2149, 0, 0.4233]], "relaxed_in": "r²SCAN+rVV10", "starting_structure": "a calculated one from the Materials Project"}, "values": {"has_imaginary_modes": true, "most_imaginary_frequency_cm-1": -29, "most_imaginary_at": "Γ", "highest_frequency_cm-1": 291, "optical_frequencies_at_gamma_cm-1": [-29, 38, 42, 43, 44, 48, 54, 55, 56, 59, 71, 71, 76, 81, 88, 91, 93, 93, 109, 113, 200, 201, 218, 219, 283, 288, 291], "frequencies_at_zone_boundary_cm-1": {"q = (0, 0, 1)": [-29, 18, 24, 30, 33, 34, 44, 48, 49, 54, 56, 57, 66, 71, 71, 77, 82, 87, 90, 93, 94, 109, 111, 200, 200, 217, 223, 283, 288, 290], "q = (1/2, 1/2, 1/2)": [-26, 20, 25, 33, 40, 46, 46, 50, 52, 52, 58, 58, 60, 68, 70, 74, 83, 85, 89, 92, 92, 109, 111, 200, 200, 219, 220, 283, 288, 290], "q = (0, 1, 0)": [-26, 30, 33, 37, 44, 47, 51, 52, 53, 55, 55, 59, 59, 62, 66, 76, 83, 85, 86, 90, 91, 109, 110, 199, 200, 219, 220, 283, 289, 290], "q = (1, 0, 0)": [-23, 31, 36, 39, 43, 43, 46, 49, 50, 56, 58, 59, 63, 63, 73, 78, 79, 82, 85, 87, 91, 109, 112, 199, 199, 218, 221, 283, 288, 290]}, "dispersion_cm-1": {"(ζ, 0, 0)": {"ζ = 0": [-29, 0, 0, 0, 38, 42, 44, 46, 48, 55, 55, 55, 59, 71, 71, 81, 87, 88, 91, 93, 93, 109, 113, 200, 201, 219, 222, 283, 288, 291], "ζ = 1/2*": [-26, 20, 25, 36, 39, 41, 43, 44, 51, 55, 56, 57, 59, 69, 73, 81, 81, 84, 89, 90, 92, 110, 112, 200, 200, 219, 221, 283, 288, 290], "ζ = 1": [-23, 31, 36, 39, 43, 43, 46, 49, 50, 56, 58, 59, 63, 63, 73, 78, 79, 82, 85, 87, 91, 109, 112, 199, 199, 218, 221, 283, 288, 290]}, "(0, ζ, 0)": {"ζ = 0": [-29, 0, 0, 0, 38, 42, 43, 44, 48, 55, 55, 55, 59, 71, 71, 76, 81, 89, 91, 93, 109, 110, 113, 200, 201, 218, 219, 283, 288, 291], "ζ = 1/2*": [-27, 21, 27, 38, 39, 42, 45, 48, 50, 52, 54, 58, 59, 67, 69, 71, 83, 88, 89, 90, 103, 109, 111, 200, 201, 219, 219, 283, 289, 291], "ζ = 1": [-26, 30, 33, 37, 44, 47, 51, 52, 53, 55, 55, 59, 59, 62, 66, 76, 83, 85, 86, 90, 91, 109, 110, 199, 200, 219, 220, 283, 289, 290]}, "(0, 0, ζ)": {"ζ = 0": [-29, 0, 0, 0, 38, 42, 43, 44, 48, 55, 55, 55, 59, 71, 76, 81, 86, 88, 91, 93, 93, 109, 113, 200, 201, 218, 222, 283, 288, 291], "ζ = 1/2*": [-29, 11, 15, 23, 37, 38, 41, 45, 52, 52, 55, 57, 60, 71, 76, 81, 81, 88, 90, 93, 93, 109, 112, 200, 200, 217, 223, 283, 288, 291], "ζ = 1": [-29, 18, 24, 30, 33, 34, 44, 48, 49, 54, 56, 57, 66, 71, 71, 77, 82, 87, 90, 93, 94, 109, 111, 200, 200, 217, 223, 283, 288, 290]}}, "density_of_states": {"bin_width_cm-1": 20, "percent_of_modes": [1, 11, 25, 12, 17, 7, 0, 0, 0, 5, 6, 3, 0, 0, 10], "percent_imaginary": 3.3}, "mean_frequency_cm-1": null, "zero_point_energy_meV_per_atom": null, "vibrational_entropy_J_per_K_mol_atoms": null, "isochoric_heat_capacity_J_per_K_mol_atoms": null}, "ground_state": {"method": "r²SCAN+rVV10", "program": "our DFT code", "energy_above_hull_meV_per_atom": 0, "magnetic_order": "none"}, "notes_on_the_results": {"notes": ["There are imaginary modes at 5 of the 5 wavevectors that were calculated. The lowest calculated mode is 29i cm⁻¹ at Γ. It has 95% of its kinetic energy on As, and moves the atoms mostly along b. As moves furthest. So the crystal would distort at 0 K, unless zero-point motion prevents it. Heat can make such a structure stable, which harmonic phonons can't show.", "The optical frequencies at Γ are without the shift of the longitudinal modes, which takes none above the highest.", "The sums over the modes don't count as values, since they need every mode to be real. With every imaginary mode, which is 3.3% of all, taken as a real one of the same size, the sums over the zone give a mean frequency of 105 cm⁻¹, a zero-point energy of 19.5 meV per atom, and at 298 K an entropy of 49.2 and a heat capacity of 24.1 J/(K·mol of atoms). The lowest gap in the spectrum runs from 113 to 199 cm⁻¹.", "The remaining notes are on the crystal's structure and ground state.", "At its size, the gap in r²SCAN+rVV10 is typically 20 to 40% too narrow, by our tests, and can be under half the real one."]}, "run_times": {"this_property": ["Our DFT code, r²SCAN+rVV10 single point, 41 runs: from 10 s (10 atoms, 6×6×6 k-mesh) to 71 s (20 atoms, 108 k-points) on 16 vCPUs (AMD EPYC), summing to 32 min.", "Our DFT code, r²SCAN DFPT permittivity and Born charges with their ground state (10 atoms, 96 k-points, further k-points of its own for the field's response): 83 s on 16 vCPUs (AMD EPYC).", "phonopy, phonon spectrum and thermal properties from given force constants (10 atoms): 3 s on 4 vCPUs (AMD EPYC).", "phonopy, phonon density of states from given force constants (10 atoms): 2 s on 4 vCPUs (AMD EPYC).", "phonopy, phonon dispersion from given force constants (10 atoms): 2 s on 4 vCPUs (AMD EPYC).", "Together these used 9.0 vCPU-hours."]}}